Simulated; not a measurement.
{"material": "BaTi₀.₅Ge₀.₅O₃/La₀.₅Bi₀.₅Al₀.₅In₀.₅O₃ on LSAT(001)", "family": "junctions of perovskite oxides", "design": {"substrate": "LSAT", "face": "001", "first": "BaTi0.5Ge0.5O3", "second": "La0.5Bi0.5Al0.5In0.5O3"}, "junction": "BaTi₀.₅Ge₀.₅O₃/La₀.₅Bi₀.₅Al₀.₅In₀.₅O₃ on LSAT(001)", "structure": "perovskite", "substrate": "LSAT", "face": "(001)", "method": {"program": "dft", "version": "0.2.0 for most permittivities and relaxations of superlattices", "settings": "PAW at 520 eV. Each layer is relaxed in r²SCAN as a strained bulk crystal. Its band edges are those of a dielectric-dependent hybrid, which is PBE0 with its share of exact exchange set once to the inverse of the layer's electronic permittivity in r²SCAN. r²SCAN adds the shifts from a finer k-mesh and from spin–orbit coupling. The potentials at the atoms of an r²SCAN superlattice line up the two layers, whose middles are held while the interfaces relax, and the barriers are the mean of its two interfaces'."}, "check_against_measurements": {"summary": "The barrier for holes was compared with five measured junctions (Schafranek et al., 2011; Treske et al., 2015; Baniecki et al., 2017; Kim et al., 2019; Hoffmann et al., 2026), which are too few for a verdict. Two of the five are photoemission values that their authors think 0.3 and 0.4 eV too small, and two more junctions were left out since laboratories disagree. Its mean error was 0.58 eV in a value, more than the measured values' mean size of 0.34 eV, and 0.43 eV in a change between two junctions, which beats predicting no change (0.73 eV) only through one of the five. Two barriers calculated as 1.1 eV were measured as 0.16 and 0.30 eV, and one calculated as −0.54 eV as 0.15 eV. HSE06, which hadn't been chosen beforehand, did better on the same five, with 0.37 eV in a value and 0.16 eV in a change. The barrier for electrons did worse than predicting no change, with a mean error of 1.2 eV on six junctions, whose values were derived from valence offsets and gaps, or from tunnelling fits that their authors call underestimates (Kim et al., 2017 and 2019; Cho et al., 2021). Alloys and the gaps are unchecked.", "properties": {"barrier for holes": {"bar": "missed, with too few cases, an error in a change of 0.43 eV, against a bar of 0.35 and 0.73 for predicting no change, and an error in a value of 0.58 eV, against a bar of 0.17", "least_change_taken_as_resolved": "0.75 eV"}}, "failed": {"barrier for electrons": "an error in a change of 0.83 eV, against a bar of 0.13 and 0.27 for predicting no change"}}, "warnings": "An alloy is one small ordered cell, the interfaces are undoped, and the atoms don't vibrate. Whether a layer could be grown, or would relax its strain, separate or take another structure, is untested. Each bulk layer keeps a centre of inversion, so a ferroelectric is calculated unpolarised. The superlattice's free planes can polarise. In five junctions with a titanate, barring their moves in the plane changed the r²SCAN line-up by up to 0.05 eV. Relaxed in the DFT code's r²SCAN, eleven alloys' lattice constants lay from 0.1% below to 0.8% above the interpolated ones, so an alloy's strains can be out by that much. Two B cations in equal amounts are in rock-salt order, whose gap may be far from a random alloy's. The layers share an AO plane at one interface and a BO₂ plane at the other, and the barriers are the mean of the two. Those planes leave no charge even where the cations' valences differ, so any electron gas is left out.", "definitions": "The barrier for electrons is the second layer's conduction edge less the first's, and that for holes is the first's valence edge less the second's. Of the four methods, the last is the result, and the only one that the check against measurements speaks of. The substrate only sets the lattice in the plane. Strain is positive under tension, against a lattice that in an alloy is interpolated linearly between calculated ones.", "barriers_from_the_first_layer_into_the_second_eV": {"r²SCAN": {"electrons": 1.144, "holes": -0.64}, "HSE06": {"electrons": 0.894, "holes": -0.886}, "dielectric-dependent hybrid": {"electrons": 0.915, "holes": -0.825}, "that hybrid with spin–orbit coupling": {"electrons": 0.292, "holes": -0.823}}, "calculated_alignment": "staggered (type II)", "layers": [{"material": "BaTi₀.₅Ge₀.₅O₃", "is_an_ordered_model_of_an_alloy": true, "strains_along_the_cell_vectors_in_the_plane_percent": [-2.36, -2.36], "principal_strains_in_the_plane_percent": [-2.36, -2.36], "strain_along_the_growth_percent": 1.86, "mean_bonds_A": {"Ti–O": 1.986, "Ge–O": 1.933}, "mean_B_O_B_angles_degrees": {"in the plane": 180.0, "across the plane": 180.0}, "electronic_permittivity_r2scan": 5.14, "share_of_exact_exchange": 0.195, "orbitals_of_the_edges_r2scan": {"valence": {"O 2p": 1.0}, "conduction": {"O 2p": 0.108, "Ti 3d": 0.857, "Ba 5s": 0.006, "Ba 6s": 0.03}}, "gap_eV": {"r²SCAN": 3.049, "HSE06": 4.277, "dielectric-dependent hybrid": 4.507, "that hybrid with spin–orbit coupling": 4.507}, "structure_before_relaxing_A": {"symbols": ["O", "O", "O", "O", "O", "O", "O", "O", "O", "O", "O", "O", "Ti", "Ge", "Ge", "Ti", "Ba", "Ba", "Ba", "Ba"], "cell": [[5.463, 0.0, 0.0], [0.0, 5.463, 0.0], [0.0, 0.0, 8.026156]], "positions": [[1.229175, 1.502325, -0.200667], [3.960675, 1.229175, 0.200667], [1.502325, 4.233825, -0.200667], [4.233825, 3.960675, 0.200667], [0.273132, 0.0, 2.006539], [2.458368, 2.7315, 2.006539], [1.229175, 1.502325, 4.213745], [3.960675, 1.229175, 3.812411], [1.502325, 4.233825, 4.213745], [4.233825, 3.960675, 3.812411], [-0.273132, 0.0, 6.019617], [3.004632, 2.7315, 6.019617], [0.0, 0.0, 0.0], [2.7315, 2.7315, 0.0], [0.0, 0.0, 4.013078], [2.7315, 2.7315, 4.013078], [2.7315, 0.0, 2.006539], [0.0, 2.7315, 2.006539], [2.7315, 0.0, 6.019617], [0.0, 2.7315, 6.019617]]}, "structure_after_relaxing_A": {"symbols": ["O", "O", "O", "O", "O", "O", "O", "O", "O", "O", "O", "O", "Ti", "Ge", "Ge", "Ti", "Ba", "Ba", "Ba", "Ba"], "cell": [[5.463, 0.0, 0.0], [0.0, 5.463, 0.0], [2e-06, 0.0, 8.05933]], "positions": [[1.388128, 1.388118, 8.059342], [4.074891, 1.388134, -1.4e-05], [1.388111, 4.074866, 8.059344], [4.074875, 4.074882, -1.1e-05], [-2e-06, -1.3e-05, 2.031251], [2.731504, 2.731487, 1.998414], [1.343393, 1.343366, 4.029651], [4.119627, 1.343382, 4.029676], [1.343376, 4.119618, 4.029654], [4.11961, 4.119634, 4.029679], [5.463005, 1.3e-05, 6.028079], [2.731499, 2.731513, 6.060916], [0.0, -0.0, 0.0], [2.7315, 2.7315, -0.0], [1e-06, -0.0, 4.029665], [2.731501, 2.7315, 4.029665], [2.731503, -3e-06, 2.014819], [-2e-06, 2.731497, 2.014846], [2.731499, 3e-06, 6.044511], [5e-06, 2.731503, 6.044485]]}}, {"material": "La₀.₅Bi₀.₅Al₀.₅In₀.₅O₃", "is_an_ordered_model_of_an_alloy": true, "strains_along_the_cell_vectors_in_the_plane_percent": [-2.2, -2.2], "principal_strains_in_the_plane_percent": [-2.2, -2.2], "strain_along_the_growth_percent": 2.93, "mean_bonds_A": {"In–O": 2.145, "Al–O": 1.917}, "mean_B_O_B_angles_degrees": {"in the plane": 149.4, "across the plane": 153.6}, "electronic_permittivity_r2scan": 5.11, "share_of_exact_exchange": 0.196, "orbitals_of_the_edges_r2scan": {"valence": {"O 2p": 0.825, "La 5d": 0.007, "La 4f": 0.006, "Bi 6s": 0.139, "Bi 6p": 0.008}, "conduction": {"O 2s": 0.067, "O 2p": 0.151, "In 5p": 0.025, "Al 3p": 0.011, "La 5d": 0.038, "La 4f": 0.082, "Bi 6p": 0.621}}, "gap_eV": {"r²SCAN": 3.552, "HSE06": 4.285, "dielectric-dependent hybrid": 4.598, "that hybrid with spin–orbit coupling": 3.975}, "structure_before_relaxing_A": {"symbols": ["O", "O", "O", "O", "O", "O", "O", "O", "O", "O", "O", "O", "In", "Al", "Al", "In", "La", "Bi", "La", "Bi"], "cell": [[5.463, 0.0, 0.0], [0.0, 5.463, 0.0], [0.0, 0.0, 8.005233]], "positions": [[1.229175, 1.502325, -0.200151], [3.960675, 1.229175, 0.200151], [1.502325, 4.233825, -0.200151], [4.233825, 3.960675, 0.200151], [0.273122, 0.0, 2.001308], [2.458378, 2.7315, 2.001308], [1.229175, 1.502325, 4.202767], [3.960675, 1.229175, 3.802465], [1.502325, 4.233825, 4.202767], [4.233825, 3.960675, 3.802465], [-0.273122, 0.0, 6.003924], [3.004622, 2.7315, 6.003924], [0.0, 0.0, 0.0], [2.7315, 2.7315, 0.0], [0.0, 0.0, 4.002616], [2.7315, 2.7315, 4.002616], [2.7315, 0.0, 2.001308], [0.0, 2.7315, 2.001308], [2.7315, 0.0, 6.003924], [0.0, 2.7315, 6.003924]]}, "structure_after_relaxing_A": {"symbols": ["O", "O", "O", "O", "O", "O", "O", "O", "O", "O", "O", "O", "In", "Al", "Al", "In", "La", "Bi", "La", "Bi"], "cell": [[5.463, 0.0, 0.0], [0.0, 5.463, 0.0], [-0.06591, -0.028589, 8.130149]], "positions": [[1.149224, 1.658379, 7.685682], [3.722874, 1.174239, 0.309256], [1.674216, 4.260172, 7.820892], [4.247865, 3.776032, 0.444466], [0.394535, 0.130758, 2.152257], [2.200855, 2.779051, 1.917846], [0.96642, 1.547419, 4.459887], [3.870146, 0.9992, 3.777732], [1.526943, 4.435211, 4.352417], [4.43067, 3.886993, 3.670262], [5.002554, -0.159347, 5.977891], [3.196235, 2.655361, 6.212302], [0.0, 0.0, 0.0], [2.7315, 2.7315, 0.0], [-0.032955, -0.014294, 4.065074], [2.698545, 2.717206, 4.065074], [2.768743, -0.187231, 2.023562], [-0.061936, 2.536175, 2.058108], [2.628346, 0.158642, 6.106586], [-0.003974, 2.898236, 6.072041]]}}], "superlattice": {"thicknesses_A": {"BaTi₀.₅Ge₀.₅O₃": 22.2, "La₀.₅Bi₀.₅Al₀.₅In₀.₅O₃": 26.4}, "atoms_held": [1, 3, 6, 8, 11, 14, 17, 20, 23, 26, 29, 31, 34, 36, 39, 42, 45, 48, 51, 53, 56, 59, 63, 66, 70, 73, 76, 79, 82, 85, 89, 92, 95, 98, 102, 105, 108, 111, 115, 118], "structure_before_relaxing_A": {"symbols": ["O", "O", "O", "O", "O", "O", "O", "O", "O", "O", "O", "O", "O", "O", "O", "O", "O", "O", "O", "O", "O", "O", "O", "O", "O", "O", "O", "O", "O", "O", "O", "O", "O", "Ti", "Ti", "Ti", "Ge", "Ge", "Ge", "Ge", "Ge", "Ti", "Ti", "Ti", "Ba", "Ba", "Ba", "Ba", "Ba", "Ba", "Ba", "Ba", "Ba", "Ba", "Ba", "O", "O", "O", "O", "O", "O", "O", "O", "O", "O", "O", "O", "O", "O", "O", "O", "O", "O", "O", "O", "O", "O", "O", "O", "O", "O", "O", "O", "O", "O", "O", "O", "O", "O", "O", "O", "O", "O", "O", "In", "In", "In", "Al", "Al", "Al", "Al", "Al", "Al", "Al", "In", "In", "In", "La", "La", "La", "Bi", "Bi", "Bi", "La", "La", "La", "La", "Bi", "Bi", "Bi"], "cell": [[5.463, 0.0, 0.0], [0.0, 5.463, 0.0], [-0.214202, -0.092914, 48.586142]], "positions": [[1.388126, 1.388118, 1.2e-05], [1.388128, 1.388118, 8.059342], [1.38813, 1.388118, 16.118672], [4.074893, 1.388134, 8.059316], [4.074895, 1.388134, 16.118646], [1.388109, 4.074866, 1.4e-05], [1.388111, 4.074866, 8.059344], [1.388113, 4.074866, 16.118674], [4.074877, 4.074882, 8.059319], [4.074879, 4.074882, 16.118649], [-2e-06, -1.3e-05, 2.031251], [-0.0, -1.3e-05, 10.090581], [2e-06, -1.3e-05, 18.149911], [2.731504, 2.731487, 1.998414], [2.731506, 2.731487, 10.057744], [2.731508, 2.731487, 18.117074], [1.343393, 1.343366, 4.029651], [1.343395, 1.343366, 12.088981], [1.343397, 1.343366, 20.148311], [4.119627, 1.343382, 4.029676], [4.119629, 1.343382, 12.089006], [4.119631, 1.343382, 20.148336], [1.343376, 4.119618, 4.029654], [1.343378, 4.119618, 12.088984], [1.34338, 4.119618, 20.148314], [4.11961, 4.119634, 4.029679], [4.119612, 4.119634, 12.089009], [4.119614, 4.119634, 20.148339], [5e-06, 1.3e-05, 6.028079], [7e-06, 1.3e-05, 14.087409], [2.731499, 2.731513, 6.060916], [2.731501, 2.731513, 14.120246], [2.731503, 2.731513, 22.179576], [-0.0, 0.0, -0.0], [2e-06, 0.0, 8.05933], [4e-06, 0.0, 16.11866], [2.731502, 2.7315, 8.05933], [2.731504, 2.7315, 16.11866], [1e-06, 0.0, 4.029665], [3e-06, 0.0, 12.088995], [5e-06, 0.0, 20.148325], [2.731501, 2.7315, 4.029665], [2.731503, 2.7315, 12.088995], [2.731505, 2.7315, 20.148325], [2.731503, -3e-06, 2.014819], [2.731505, -3e-06, 10.074149], [2.731507, -3e-06, 18.133479], [-2e-06, 2.731497, 2.014846], [-0.0, 2.731497, 10.074176], [2e-06, 2.731497, 18.133506], [2.731499, 3e-06, 6.044511], [2.731501, 3e-06, 14.103841], [5e-06, 2.731503, 6.044485], [7e-06, 2.731503, 14.103815], [9e-06, 2.731503, 22.163145], [1.198662, 1.679821, 23.751228], [1.132752, 1.651232, 31.881377], [1.066842, 1.622643, 40.011526], [3.706402, 1.167092, 24.504951], [3.640492, 1.138503, 32.6351], [3.574582, 1.109914, 40.765249], [3.722874, 1.174239, 0.309256], [1.723654, 4.281614, 23.886438], [1.657744, 4.253025, 32.016587], [1.591834, 4.224436, 40.146736], [4.231393, 3.768885, 24.640161], [4.165483, 3.740296, 32.77031], [4.099573, 3.711707, 40.900459], [4.247865, 3.776032, 0.444466], [0.378063, 0.123611, 26.347952], [0.312153, 0.095022, 34.478101], [0.246243, 0.066433, 42.60825], [2.184383, 2.771904, 26.113541], [2.118473, 2.743315, 34.24369], [2.052563, 2.714726, 42.373839], [0.949948, 1.540272, 28.655582], [0.884038, 1.511683, 36.785731], [0.818128, 1.483094, 44.91588], [3.853674, 0.992053, 27.973427], [3.787764, 0.963464, 36.103576], [3.721854, 0.934875, 44.233725], [1.510471, 4.428064, 28.548112], [1.444561, 4.399475, 36.678261], [1.378651, 4.370886, 44.80841], [4.414198, 3.879846, 27.865957], [4.348288, 3.851257, 35.996106], [4.282378, 3.822668, 44.126255], [5.051992, 5.325095, 22.043437], [4.986082, 5.296506, 30.173586], [4.920172, 5.267917, 38.303735], [4.854262, 5.239328, 46.433884], [3.179763, 2.648214, 30.407997], [3.113853, 2.619625, 38.538146], [3.047943, 2.591036, 46.668295], [-0.016472, -0.007147, 24.195695], [-0.082382, -0.035736, 32.325844], [-0.148292, -0.064325, 40.455993], [2.715028, 2.724353, 24.195695], [2.649118, 2.695764, 32.325844], [2.583208, 2.667175, 40.455993], [2.7315, 2.7315, 0.0], [-0.049427, -0.021441, 28.260769], [-0.115337, -0.05003, 36.390918], [-0.181247, -0.078619, 44.521067], [2.682073, 2.710059, 28.260769], [2.616163, 2.68147, 36.390918], [2.550253, 2.652881, 44.521067], [2.752271, 5.268622, 26.219257], [2.686361, 5.240033, 34.349406], [2.620451, 5.211444, 42.479555], [-0.078408, 2.529028, 26.253803], [-0.144318, 2.500439, 34.383952], [5.252772, 2.47185, 42.514101], [2.677784, 0.180084, 22.172132], [2.611874, 0.151495, 30.302281], [2.545964, 0.122906, 38.43243], [2.480054, 0.094317, 46.562579], [-0.020446, 2.891089, 30.267736], [-0.086356, 2.8625, 38.397885], [-0.152266, 2.833911, 46.528034]]}, "structure_after_relaxing_A": {"symbols": ["O", "O", "O", "O", "O", "O", "O", "O", "O", "O", "O", "O", "O", "O", "O", "O", "O", "O", "O", "O", "O", "O", "O", "O", "O", "O", "O", "O", "O", "O", "O", "O", "O", "Ti", "Ti", "Ti", "Ge", "Ge", "Ge", "Ge", "Ge", "Ti", "Ti", "Ti", "Ba", "Ba", "Ba", "Ba", "Ba", "Ba", "Ba", "Ba", "Ba", "Ba", "Ba", "O", "O", "O", "O", "O", "O", "O", "O", "O", "O", "O", "O", "O", "O", "O", "O", "O", "O", "O", "O", "O", "O", "O", "O", "O", "O", "O", "O", "O", "O", "O", "O", "O", "O", "O", "O", "O", "O", "O", "In", "In", "In", "Al", "Al", "Al", "Al", "Al", "Al", "Al", "In", "In", "In", "La", "La", "La", "Bi", "Bi", "Bi", "La", "La", "La", "La", "Bi", "Bi", "Bi"], "cell": [[5.463, 0.0, 0.0], [0.0, 5.463, 0.0], [-0.214202, -0.092914, 48.586142]], "positions": [[1.446134, 1.374073, -0.216172], [1.388128, 1.388118, 8.059342], [1.368194, 1.380509, 16.108542], [4.074893, 1.388134, 8.059316], [4.07149, 1.37938, 16.117333], [1.4367, 4.102647, -0.221333], [1.388111, 4.074866, 8.059344], [1.370479, 4.07838, 16.105116], [4.074877, 4.074882, 8.059319], [4.072851, 4.076059, 16.116554], [0.066545, 0.027199, 1.952099], [0.0, -1.3e-05, 10.090581], [-0.001776, -0.014005, 18.19146], [2.720994, 2.741462, 2.000839], [2.731506, 2.731487, 10.057744], [2.696643, 2.728446, 18.065604], [1.355485, 1.35122, 4.003575], [1.343395, 1.343366, 12.088981], [1.35349, 1.289848, 20.230094], [4.14438, 1.350866, 3.980246], [4.119629, 1.343382, 12.089006], [4.080762, 1.34085, 20.111791], [1.355827, 4.138329, 3.999633], [1.343378, 4.119618, 12.088984], [1.32649, 4.117492, 20.227498], [4.14492, 4.138419, 3.977786], [4.119612, 4.119634, 12.089009], [4.036297, 4.140768, 20.143624], [0.005168, 0.006626, 6.005685], [7e-06, 1.3e-05, 14.087409], [2.741456, 2.737413, 6.069103], [2.731501, 2.731513, 14.120246], [2.789543, 2.654687, 22.094156], [-0.006566, 0.067068, 0.011676], [2e-06, 0.0, 8.05933], [-0.00698, -0.004302, 16.083502], [2.731502, 2.7315, 8.05933], [2.720876, 2.728702, 16.136594], [0.018476, 0.013845, 4.043896], [3e-06, 0.0, 12.088995], [-0.035106, -0.006746, 20.124886], [2.740184, 2.740821, 3.950572], [2.731503, 2.7315, 12.088995], [2.731385, 2.732291, 20.194136], [2.756943, 0.013205, 1.972647], [2.731505, -3e-06, 10.074149], [2.710892, -0.003328, 18.120426], [0.023422, 2.764036, 1.955979], [0.0, 2.731497, 10.074176], [-0.015174, 2.724756, 18.135701], [2.740356, 0.005723, 6.030065], [2.731501, 3e-06, 14.103841], [0.007007, 2.737878, 6.0287], [7e-06, 2.731503, 14.103815], [-0.016538, 2.730675, 22.197865], [1.198528, 1.61827, 24.143116], [1.132752, 1.651232, 31.881377], [1.054627, 1.617656, 40.024803], [3.717804, 1.125133, 24.282581], [3.640492, 1.138503, 32.6351], [3.551649, 1.098306, 40.774459], [4.122817, 1.387085, -0.023726], [1.746371, 4.264151, 23.940336], [1.657744, 4.253025, 32.016587], [1.579167, 4.221624, 40.160782], [4.202016, 3.734586, 24.546616], [4.165483, 3.740296, 32.77031], [4.068696, 3.71685, 40.941646], [4.119808, 4.107042, -0.015789], [0.337819, 0.127317, 26.374018], [0.312153, 0.095022, 34.478101], [0.185773, 0.060768, 42.625818], [2.279925, 2.780156, 26.169976], [2.118473, 2.743315, 34.24369], [2.037535, 2.69571, 42.393011], [0.944903, 1.564462, 28.596403], [0.884038, 1.511683, 36.785731], [0.734813, 1.535021, 44.828145], [3.836037, 0.960725, 27.986398], [3.787764, 0.963464, 36.103576], [3.66879, 0.863528, 44.346452], [1.537895, 4.44417, 28.540888], [1.444561, 4.399475, 36.678261], [1.419899, 4.415981, 44.784215], [4.458253, 3.861042, 27.911988], [4.348288, 3.851257, 35.996106], [4.322082, 3.766569, 44.317254], [5.277102, 5.452467, 22.018922], [5.008963, 5.309686, 30.179463], [4.920172, 5.267917, 38.303735], [5.021223, 5.214649, 46.506673], [3.190255, 2.6492, 30.42027], [3.113853, 2.619625, 38.538146], [2.880426, 2.662127, 46.629957], [-0.000446, -0.084734, 24.220749], [-0.082382, -0.035736, 32.325844], [-0.168703, -0.076156, 40.459196], [2.679033, 2.683301, 24.257437], [2.649118, 2.695764, 32.325844], [2.582004, 2.665187, 40.459648], [2.771392, 2.764839, -0.053206], [-0.053096, -0.036494, 28.277098], [-0.115337, -0.05003, 36.390918], [-0.160619, -0.070607, 44.550246], [2.733382, 2.724572, 28.289478], [2.616163, 2.68147, 36.390918], [2.504345, 2.619989, 44.526627], [2.776455, 5.285104, 26.188955], [2.686361, 5.240033, 34.349406], [2.615147, 5.201207, 42.497157], [0.05608, 2.446082, 26.24523], [-0.144318, 2.500439, 34.383952], [5.27735, 2.426902, 42.598633], [2.698694, 0.05166, 22.149881], [2.617383, 0.154483, 30.303489], [2.545964, 0.122906, 38.43243], [2.511403, -0.003893, 46.624584], [-0.009555, 2.902513, 30.242418], [-0.086356, 2.8625, 38.397885], [-0.302938, 2.927727, 46.566789]]}}, "run_times": ["r²SCAN relaxation of a strained layer in the DFT code, 4 runs (20 atoms): 59 to 118 s each on 16 vCPUs (Intel Xeon).", "r²SCAN bands and permittivity of a strained layer in the DFT code, 2 runs (20 atoms): 62 to 185 s each on 16 vCPUs (Intel Xeon).", "r²SCAN, HSE06, dielectric-dependent hybrid and spin–orbit levels of a strained layer in the DFT code, 2 runs (20 atoms): 136 to 289 s each on 16 vCPUs (Intel Xeon).", "r²SCAN relaxation of the superlattice (120 atoms): 515 s on 16 vCPUs (Intel Xeon)."]}